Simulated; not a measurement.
{"formula": "Fr2Pu3S6", "space_group": "C2/m", "property": "relaxed structure and formation energy", "method": {"name": "r²SCAN+rVV10", "program": "dft", "known_error": "On compounds of Pa to Cm in our tests, with or without rVV10, it missed over 50 measured formation enthalpies by 0.07 to 0.08 eV per atom and 147 volumes by 2.2% on average."}, "notes": ["DFT took every step of the relaxation. No distortion of lower symmetry was looked for, except any that an order of spins or orbitals brings, so the crystal may be unstable against one.", "The values with spin–orbit coupling rest on a further run, with no atom moved and the spins started along c. All the others leave it out. With Pa to Cm we haven't tested the coupling's effect on the formation energy against measurement, and it can differ much between functionals and between programs.", "The hull is built from a list of measured and predicted phases of these elements, in the same method. Most of those were relaxed by a learned potential and then loosely by DFT, which in a few left the potential's cell as it was.", "The density takes Pu's mass number as 244.", "A label such as Pu1 counts that element's sites, in the structure's order.", "Our list of phases has no other structure of this formula, so none was compared.", "Nearly all the compounds of Fr from which the hull is built are copies of like elements' compounds, so a missing competing phase is likelier than usual.", "A partly filled 5f shell has several states in r²SCAN, and a calculation can end in one that is up to 0.1 eV per atom above the lowest, with another gap and another ranking of the magnetic orders. In our tests, r²SCAN's volumes for metals with moments on plutonium ran from 6% too small to 10% too large.", "The moments on plutonium are the spins alone, without the orbital moment, which opposes the spin and is usually as large or larger. The real moments on plutonium, and their order, may be quite different, and in many such metals they vanish. With five 5f electrons plutonium's real moment is about 1 μB at most, and with six it is zero, so a larger spin here doesn't mean a larger real moment.", "Francium and plutonium have no stable isotopes, so this crystal is radioactive.", "r²SCAN+rVV10 can give a metal moments that are too large, or that the real one lacks, and can choose the wrong order."], "caution": "Some of these results are doubtful; see the notes after them.", "values": {"formation_energy_eV_per_atom": -1.901, "energy_above_hull_meV_per_atom": 0, "band_gap_eV": 0.0, "states_at_fermi_level_per_eV_per_atom": 0.49, "unenhanced_sommerfeld_coefficient_mJ_per_K2_per_mol_of_atoms": 1.15, "density_g_per_cm3": 6.31, "volume_Å3_per_atom": 32.77, "magnetic_order": "ferromagnetic", "kind_of_order_is_decided_in_this_method": true, "net_moment_μB_per_formula_unit": 14.0, "formation_energy_with_spin_orbit_eV_per_atom": -1.901, "band_gap_with_spin_orbit_eV": 0.0, "states_at_fermi_level_with_spin_orbit_per_eV_per_atom": 0.82, "dimensions_of_bonding": 3, "is_polar": false, "nearest_neighbours_Å": {"Pu–S": 2.75, "Fr–S": 3.58}, "neighbours": {"Fr": "6 S (4 at 3.58 and 2 at 3.59 Å)", "Pu1": "6 S (2 at 2.77 and 4 at 2.79 Å) [PuS₆ octahedron, angles 84 to 96°]", "Pu2": "6 S (2 at 2.75, 2 at 2.76 and 2 at 2.77 Å) [PuS₆ octahedron, angles 83 to 97°]", "S1": "3 Pu at 2.77 Å and 2 Fr at 3.58 Å", "S2": "3 Pu (1 at 2.75, 1 at 2.76 and 1 at 2.79 Å) and 2 Fr at 3.58 and 3.59 Å"}, "lowest_mixture_of_other_formulas": [{"formula": "FrPuS2", "space_group": "P6_3/mmc", "share_of_atoms": 0.623, "formation_energy_eV_per_atom": -1.908, "structure_is_by_analogy": true}, {"formula": "Pu3S5", "space_group": "Pnma", "share_of_atoms": 0.312, "formation_energy_eV_per_atom": -2.043, "structure_is_by_analogy": true}, {"formula": "Fr2S3", "space_group": "Cmc2_1", "share_of_atoms": 0.065, "formation_energy_eV_per_atom": -0.96, "structure_is_by_analogy": true}], "energy_above_that_mixture_meV_per_atom": -12}, "structure": {"cell": {"a": 7.13, "b": 12.205, "c": 8.591, "beta": 105.37}, "sites": [["Fr", "4g", 0, 0.1675, 0], ["Pu", "2c", 0, 0, 0.5], ["Pu", "4h", 0, 0.3347, 0.5], ["S", "4i", 0.2735, 0, 0.3236], ["S", "8j", 0.2244, 0.1697, 0.6724]], "relaxed_in": "r²SCAN+rVV10", "before_relaxation": {"source": "a guess, made by putting other elements into another crystal's structure, with its cell estimated from like compounds, by learned potentials and a fit to DFT's volumes", "space_group": "C2/m", "cell": {"a": 7.191, "b": 12.464, "c": 8.604, "beta": 106.16}, "sites": [["Fr", "4g", 0, 0.1675, 0], ["Pu", "2c", 0, 0, 0.5], ["Pu", "4h", 0, 0.3343, 0.5], ["S", "4i", 0.274, 0, 0.3263], ["S", "8j", 0.2233, 0.1675, 0.6726]]}}, "notes_on_the_results": {"notes": ["The states at the Fermi level are averaged over about 0.1 eV. Its bands overlap so little that this average may be what gives it most of them, so they and the Sommerfeld coefficient are only rough.", "Through its 6 S, each Pu shares edges with 6 Pu. That count leaves out Fr.", "The formation energy is relative to bcc Fr (a calculated form, as the solid has never been made), distorted δ-Pu (not its usual form, antiferromagnetic in r²SCAN+rVV10, unlike the real metal) and orthorhombic S₈.", "The relaxed crystal is itself among the listed phases, one built by analogy with a form of Cs₂Pu₃S₆.", "Any gap is under 0.05 eV, as the valence and conduction bands touch or nearly do. DFT can miss strong correlation in the 5f bands of plutonium, so the real states at the Fermi level may be quite different.", "Spin–orbit coupling's change in the states at the Fermi level is so large that it may come from a sharp peak in the density of states, and is then unreliable."]}, "run_times": {"relaxation_and_ground_state": ["r²SCAN+rVV10 single point (11 atoms, 30 k-points, spin-polarised): 6.5 min on 4 vCPUs (Intel Xeon).", "r²SCAN+rVV10 single point, 22 runs (spin-polarised): from 70 s (11 atoms, 144 k-points, light settings) to 26 min (44 atoms, 72 k-points) on 16 vCPUs (Intel Xeon), summing to 2.5 h.", "r²SCAN+rVV10 single point, 4 runs (spin-polarised): from 13 min (44 atoms, 36 k-points, light settings) to 34 min (22 atoms, 144 k-points) on 32 vCPUs, summing to 1.7 h.", "r²SCAN+rVV10 relaxation, 4 runs (spin-polarised): from 5.4 min (11 atoms, 108 k-points, 6 steps) to 20 min (22 atoms, 144 k-points, 5 steps) on 16 vCPUs (Intel Xeon), summing to 50 min.", "r²SCAN+rVV10 relaxation, 5 runs (spin-polarised, 5 steps): from 6.8 min (11 atoms, 240 k-points) to 87 min (44 atoms, 16 k-points) on 32 vCPUs, summing to 3.6 h.", "r²SCAN+rVV10 relaxation, with its SCF unconverged, 5 runs (spin-polarised): from 4.8 min (11 atoms, 288 k-points) to 18 min (44 atoms, 16 k-points) on 16 vCPUs (Intel Xeon), summing to 50 min.", "r²SCAN+rVV10 single point, with its SCF unconverged (22 atoms, 144 k-points, spin-polarised): 25 min on 16 vCPUs (Intel Xeon).", "r²SCAN+rVV10 single point with band energies, 4 runs (11 atoms, 288 k-points, spin-polarised): from 4.8 min to 11 min (both of those: bands at 215 k-points) on 16 vCPUs, summing to 31 min.", "r²SCAN+rVV10 single point with density of states (11 atoms, 48 k-points, 384-point k-mesh for the density of states, spin-polarised): 62 s on 16 vCPUs (AMD EPYC).", "r²SCAN+rVV10+SOC single point with density of states (11 atoms, 48 k-points, 384-point k-mesh for the density of states): 11 min on 16 vCPUs (Intel Xeon).", "Together these used 256 vCPU-hours."]}}